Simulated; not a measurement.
{"formula": "Rh4Pt5", "space_group": "I4/mmm", "property": "relaxed structure and formation energy", "method": {"name": "r²SCAN", "program": "dft", "known_error": "On alloys and other crystals with few anions or none in our tests, it missed measured formation enthalpies by 0.05 eV per atom and volumes by 1.5% on average. Its competing phases and elements may have used any of our builds. Put on one zero, their energies agreed within 0.13 meV per atom in nine of ten, but about one magnetic run in fifty ended in another state."}, "notes": ["A learned potential took the relaxation's first steps, and DFT finished it. No distortion of lower symmetry was looked for, except any that an order of spins or orbitals brings, so the crystal may be unstable against one.", "The values with spin–orbit coupling rest on a further run, with no atom moved and the spins started along c. All the others leave it out.", "The hull is built from a list of measured and predicted phases of these elements, in the same method. Most of those were relaxed by a learned potential and then loosely by DFT, which in a few left the potential's cell as it was.", "In our tests the cohesive energies of 22 transition metals missed by 0.4 eV per atom on average, and a compound carries its elements' errors in proportion.", "The states at the Fermi level are averaged over about 0.1 eV.", "A label such as Pt1 counts that element's sites, in the structure's order.", "The formation energy is relative to fcc Rh and fcc Pt.", "Our list of phases has no other structure of this formula, so none was compared.", "The magnetic orders were compared without spin–orbit coupling, which is strong on Rh, and can change which is lowest.", "r²SCAN can give a metal moments that are too large, or that the real one lacks, and can choose the wrong order."], "structure": {"cell": {"a": 8.247, "c": 3.889}, "sites": [["Rh", "8h", 0.3336, 0.3336, 0], ["Pt", "2a", 0, 0, 0], ["Pt", "8i", 0.3299, 0, 0]], "relaxed_in": "r²SCAN", "before_relaxation": {"source": "a calculated one from the Alexandria database", "space_group": "I4/mmm", "cell": {"a": 8.31, "c": 3.908}, "sites": [["Rh", "8h", 0.3338, 0.3338, 0], ["Pt", "2a", 0, 0, 0], ["Pt", "8i", 0.3307, 0, 0]]}}, "values": {"formation_energy_eV_per_atom": -0.024, "energy_above_hull_meV_per_atom": 5, "cohesive_energy_eV_per_atom": 5.6, "band_gap_eV": 0.0, "states_at_fermi_level_per_eV_per_atom": 1.48, "unenhanced_sommerfeld_coefficient_mJ_per_K2_per_mol_of_atoms": 3.49, "density_g_per_cm3": 17.42, "volume_Å3_per_atom": 14.69, "magnetic_order": "ferromagnetic", "kind_of_order_is_decided_in_this_method": true, "net_moment_μB_per_formula_unit": 4.83, "formation_energy_with_spin_orbit_eV_per_atom": -0.025, "band_gap_with_spin_orbit_eV": 0.0, "states_at_fermi_level_with_spin_orbit_per_eV_per_atom": 1.45, "dimensions_of_bonding": 3, "is_polar": false, "nearest_neighbours_Å": {"Pt–Pt": 2.72, "Rh–Pt": 2.74}, "neighbours": {"Rh": "8 Pt (4 at 2.74 and 4 at 2.75 Å) and 4 Rh at 2.75 Å [cuboctahedron]", "Pt1": "4 Pt at 2.72 Å and 8 Rh at 2.75 Å [cuboctahedron]", "Pt2": "6 Pt (1 at 2.72, 4 at 2.78 and 1 at 2.81 Å) and 6 Rh (4 at 2.74 and 2 at 2.75 Å) [cuboctahedron]"}, "lowest_mixture_of_other_formulas": [{"formula": "RhPt", "space_group": "I4_1/amd", "share_of_atoms": 0.667, "formation_energy_eV_per_atom": -0.029, "structure_is_from": "Alexandria"}, {"formula": "RhPt2", "space_group": "Immm", "share_of_atoms": 0.333, "formation_energy_eV_per_atom": -0.028, "structure_is_from": "Alexandria"}], "energy_above_that_mixture_meV_per_atom": 5}, "notes_on_the_results": {"notes": ["The relaxed crystal is itself among the listed phases, one from Alexandria."]}, "run_times": {"relaxation_and_ground_state": ["The learned potential PET-MAD, first guess at the structure, which DFT may not use (9 atoms): 16 s on 4 vCPUs (AMD EPYC).", "r²SCAN single point, 14 runs: from 7 s (9 atoms, 81 k-points, spin-polarised) to 2.0 min (18 atoms, 160 k-points, spin-polarised, light settings) on 4 vCPUs, summing to 7.6 min.", "r²SCAN relaxation (9 atoms, 320 k-points, spin-polarised, 5 steps): 17 s on 16 vCPUs (AMD EPYC).", "r²SCAN relaxation, 3 runs (9 atoms): from 14 s (320 k-points, 5 steps) to 59 s (648 k-points, spin-polarised, 4 steps) on 4 vCPUs, summing to 89 s.", "r²SCAN single point (9 atoms, 320 k-points, spin-polarised, light settings): 52 s on 4 vCPUs (Intel Xeon 6975P-C).", "r²SCAN single point with band energies (9 atoms, 648 k-points, bands at 159 k-points, spin-polarised): 65 s on 4 vCPUs (Intel Xeon 6975P-C).", "r²SCAN single point with density of states (9 atoms, 192 k-points, 1,536-point k-mesh for the density of states, spin-polarised): 40 s on 4 vCPUs (Intel Xeon Platinum 8259CL).", "r²SCAN+SOC single point with density of states (9 atoms, 192 k-points, 1,536-point k-mesh for the density of states): 1.8 min on 4 vCPUs (Intel Xeon 6975P-C).", "Together these used 60 vCPU-minutes."]}}